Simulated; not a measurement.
{"film": "amorphous In–Ga–Zn oxide (In:Ga:Zn = 1:4:1)", "atoms_in_a_cell": {"In": 12, "Ga": 48, "Zn": 12, "O": 102}, "method": "Plane-wave PAW calculations in our DFT code, on periodic amorphous cells of about 72 metal atoms, which a learned potential quenched and r²SCAN relaxed. The other methods are single points there, and the nuclei are at rest. DD-PBE0 has 1/ε∞ of exact exchange, and HISS is a double range-separated hybrid. DD-RSH-CAM has Thomas and Fermi's range here, counting the d shells, which isn't fitted to ε(q) as the published method's is. In the gaps that share is 0.294 and that range 1.29 Å⁻¹, while for ε∞ DD-PBE0's share is 1.11 over r²SCAN's ε∞ of the cell. The structures are from the one k-point (¼, ¼, ¼), and the levels and masses from a 2×2×2 mesh that includes Γ. Permittivities are by perturbation theory, with the field on a shifted 2×2×2 mesh. The middle of the smooth cutoff is at 540 eV, or 510 in the hybrids and 570 in TASK, and the ageing's trials were at 330.", "film's_making": "The film is modelled by 8 cubic, periodic and stoichiometric cells of 174 atoms, with no surface and no hydrogen of their own. A learned potential cooled each from a melt, at 10 K/ps from 1,900 to 700 K, at no pressure. r²SCAN relaxed the cells to zero pressure, though a cube keeps a shear stress of about 1 GPa, and aged them: it put a vacancy (neutral, and +2) or a proton at each O, or a hydride beside each metal atom, relaxed, undid that and relaxed again, and kept any form that was over 0.04 eV lower with no O–O or metal–metal bond. A wider search can still find lower ones. A sputtered or ALD film isn't made so, and its structure may differ.", "definitions": "The gap is from the highest filled level to the lowest empty one. The former is a localised tail state, so it isn't a Tauc gap. An edge's zero is the electrostatic potential within 0.5 Å of the O nuclei, less the free atom's, as a mean. It depends on the PAW datasets, so only changes between films in one method mean anything. Those aren't band offsets, since the zero moves with O's neighbours, as a core level does. The mass is the mean of three at the conduction band's minimum, with no carriers. The ions' part is harmonic and at fixed strain, and one soft mode can raise it greatly, so a film's is its cells' median. A metal atom is bonded to each O within 2.65 Å for In, 2.4 for Ga and 2.5 for Zn. The number of atoms that a state is spread over is the inverse of the sum of their shares' squares. Bragg strength is the mean of the three largest |⟨exp(ik·r)⟩|², and crystal-like atoms are counted by Steinhardt's q₆, each for the more ordered of the cations and the anions. A cell that passed 0.35 or 25% was dropped.", "known_errors": "In one cell of InGaZnO₄, Γ alone gave gaps within 0.05 eV (1.1%) of this mesh's in r²SCAN, TASK, HSE06, PBE0, DD-RSH-CAM and G₀W₀, and finer meshes raised r²SCAN's ε∞ by 0.4%. G₀W₀'s gap there, at Γ, was 21% wider from HSE06 than from r²SCAN. Before any ageing, eight cells of InGaZnO₄ that were three times as large had mean gaps at Γ 11 ± 4% narrower in r²SCAN and 7 ± 2% in HSE06 than eight of this size (with standard errors). So the gap isn't converged in size, probably since a larger cell holds a deeper tail state. In r²SCAN those cells were 1.3 ± 0.8% denser, and their mean bonds 0.1 to 0.2% longer. For ten cells drawn at random across the films, r²SCAN in VASP (at 600 eV, with its own PAW datasets) gave gaps at Γ 1.2 to 2.7% narrower than our DFT code's, and pressures of 0.8 to 1.1 GPa, which our DFT code's stiffnesses turn into 0.8 to 1.2% more volume. With harder datasets, at 750 eV and Γ alone, one of them had −0.6 GPa.", "lab_check": "Against measured films, r²SCAN's densities of InGaZnO₄, In₂O₃ and Ga₂O₃ were 2.3% off and the peaks of six bond lengths 0.9% (root mean squares), within our bars of 5 and 2%. Ten measured gaps, of eight compositions from In:Ga:Zn 1:0:1 to Ga₂O₃, were compared with the nearest of ours. On average HSE06's were 21% too narrow, which misses our bar of 15%, r²SCAN's 56%, TASK's 25% and those of G₀W₀ on r²SCAN 6%, while HISS's were 8% too wide, DD-PBE0's 9% and DD-RSH-CAM's 34%. A measured gap is an extrapolated onset, which leaves out the tail states that set these. HSE06's changes with composition were off by 18% of the measured changes (0.14 eV), within our bar of 50%. With no bar set, for InGaZnO₄ and Ga₂O₃ the root of DD-PBE0's ε∞ was 3 to 5% under the refractive index at 620 to 980 nm, and that ε∞ with the ions' part was 1 and 10% over the static permittivity. The masses and edges weren't checked.", "cell": 1, "structure_in_r²SCAN": {"cube's_side_Å": 12.9088, "positions_Å": ["In 2.896 8.669 9.784", "In 11.008 12.807 10.457", "In 9.014 7.887 3.958", "In 8.125 1.881 5.655", "In 1.467 6.305 8.154", "In 11.883 7.983 1.528", "In 1.279 0.136 0.258", "In 8.582 10.079 8.701", "In 10.711 5.320 11.720", "In 4.032 2.682 12.373", "In 5.384 2.457 3.119", "In 2.807 10.118 0.005", "Ga 7.323 4.078 0.584", "Ga 0.977 9.380 7.250", "Ga 3.519 6.738 12.707", "Ga 3.901 4.333 5.873", "Ga 0.361 11.438 5.430", "Ga 4.530 12.564 1.075", "Ga 7.132 4.222 10.621", "Ga 10.589 0.211 4.142", "Ga 0.042 2.669 12.227", "Ga 3.665 8.997 3.062", "Ga 1.347 3.371 6.969", "Ga 6.004 6.970 2.143", "Ga 12.067 10.534 12.624", "Ga 0.389 0.378 7.823", "Ga 0.449 1.577 4.583", "Ga 6.443 6.783 11.958", "Ga 6.740 0.954 12.026", "Ga 7.904 7.097 8.915", "Ga 8.644 11.182 12.338", "Ga 9.537 2.422 12.271", "Ga 2.585 3.156 2.813", "Ga 0.873 7.758 3.846", "Ga 9.946 8.539 11.797", "Ga 2.928 7.498 5.832", "Ga 7.805 12.856 9.625", "Ga 5.184 1.832 9.173", "Ga 0.148 7.758 11.558", "Ga 6.225 9.704 0.896", "Ga 8.565 1.761 2.123", "Ga 11.652 7.116 6.093", "Ga 6.019 6.563 5.344", "Ga 0.797 10.576 2.518", "Ga 4.517 5.790 9.684", "Ga 12.534 2.710 9.544", "Ga 5.029 11.483 8.658", "Ga 8.412 11.126 2.880", "Ga 0.850 5.412 1.116", "Ga 10.598 10.173 5.490", "Ga 6.701 4.121 7.661", "Ga 1.070 11.278 10.196", "Ga 8.890 5.373 6.249", "Ga 9.278 2.399 9.033", "Ga 11.838 2.699 1.994", "Ga 9.924 12.603 7.437", "Ga 8.890 6.571 1.296", "Ga 3.550 11.008 5.917", "Ga 11.176 7.520 9.092", "Ga 9.582 4.352 3.338", "Zn 5.278 8.591 7.674", "Zn 3.557 5.758 3.065", "Zn 11.330 4.739 8.137", "Zn 2.913 12.831 3.486", "Zn 1.725 5.161 10.841", "Zn 5.830 9.196 10.469", "Zn 4.412 1.303 6.586", "Zn 0.065 4.738 4.153", "Zn 2.238 1.292 10.154", "Zn 10.949 0.141 1.065", "Zn 5.734 12.569 4.359", "Zn 6.136 9.498 4.481", "O 5.434 8.862 2.395", "O 2.191 5.468 12.712", "O 9.472 8.107 8.754", "O 10.287 7.083 2.425", "O 12.470 7.599 7.742", "O 12.750 6.501 4.787", "O 4.836 10.843 0.484", "O 8.232 3.688 6.545", "O 4.208 10.084 4.440", "O 1.379 11.620 3.885", "O 10.976 2.935 8.612", "O 12.303 11.265 10.957", "O 5.048 0.822 12.690", "O 0.874 2.122 8.281", "O 4.888 0.398 2.720", "O 10.425 8.310 5.517", "O 8.556 4.046 11.978", "O 2.866 5.185 9.281", "O 4.363 10.319 9.961", "O 3.973 12.745 5.315", "O 10.606 5.710 6.703", "O 3.110 2.891 6.690", "O 2.428 8.086 7.705", "O 5.741 4.511 9.293", "O 1.205 9.774 9.204", "O 0.345 4.669 7.798", "O 0.647 6.932 2.112", "O 0.178 3.701 0.953", "O 7.813 10.702 1.100", "O 7.184 7.998 5.063", "O 6.285 8.589 12.278", "O 6.685 1.399 10.198", "O 0.405 3.844 10.754", "O 8.139 1.398 0.218", "O 11.471 8.351 10.716", "O 9.450 6.883 12.445", "O 10.778 9.346 0.348", "O 4.437 0.286 8.385", "O 9.507 10.863 6.889", "O 11.112 3.350 11.996", "O 4.675 7.595 9.318", "O 9.743 0.580 5.714", "O 1.247 7.088 10.270", "O 9.435 11.872 9.397", "O 11.901 1.342 3.453", "O 6.285 1.494 4.821", "O 0.482 3.236 5.335", "O 4.231 6.711 1.450", "O 6.816 5.913 0.628", "O 12.516 1.279 0.693", "O 12.797 11.507 1.158", "O 6.089 3.465 12.097", "O 7.724 7.736 2.150", "O 4.742 7.703 6.066", "O 5.519 6.031 3.638", "O 12.707 9.168 3.133", "O 2.877 7.470 3.818", "O 10.320 11.977 12.526", "O 3.891 2.964 1.534", "O 2.745 12.346 1.476", "O 8.594 0.995 8.007", "O 1.853 1.598 3.384", "O 9.477 1.432 10.646", "O 10.949 5.805 9.719", "O 11.414 4.119 3.138", "O 5.596 4.947 6.247", "O 9.435 9.980 3.824", "O 2.357 9.634 1.966", "O 2.622 5.662 6.168", "O 0.462 0.364 5.976", "O 6.941 8.713 8.834", "O 2.047 11.635 11.739", "O 7.422 12.210 11.465", "O 12.530 1.327 10.787", "O 1.516 12.703 9.159", "O 7.001 2.872 1.976", "O 6.881 11.506 8.768", "O 9.011 2.590 3.774", "O 7.435 6.232 10.512", "O 7.617 6.068 7.431", "O 3.956 3.712 4.073", "O 8.120 3.765 9.143", "O 1.407 8.547 5.499", "O 3.832 2.348 10.296", "O 6.880 11.181 3.877", "O 12.344 6.412 12.701", "O 11.562 0.032 8.282", "O 0.542 9.186 12.648", "O 11.497 11.594 4.565", "O 4.784 10.428 7.156", "O 10.203 2.103 1.259", "O 1.876 10.983 6.616", "O 8.866 5.672 4.444", "O 9.321 12.835 2.692", "O 3.219 8.378 11.908", "O 4.782 6.017 11.547", "O 5.807 2.436 7.544", "O 8.904 4.743 1.647", "O 1.757 4.770 2.837", "O 1.950 1.869 12.143", "O 8.755 9.735 11.167", "O 12.337 10.219 6.514"], "greatest_shear_stress_from_being_held_cubic_GPa": 1.6}, "network_in_r²SCAN": {"percent_of_atoms_by_their_number_of_bonds": {"In": {"5": 58, "6": 42}, "Ga": {"4": 62, "5": 31, "6": 6}, "Zn": {"4": 75, "5": 25}, "O": {"3": 77, "4": 23}}, "bonds'_quartiles_Å": {"In–O": [2.093, 2.145, 2.222], "Ga–O": [1.841, 1.871, 1.924], "Zn–O": [1.942, 1.99, 2.066]}, "percent_of_linked_polyhedra_that_share": {"a corner": 86, "an edge": 14, "a face": 0}, "radius_of_a_cell's_widest_void_to_the_nuclei_Å": 2.6, "Bragg_strength": 0.14, "percent_of_crystal-like_atoms": 0, "mean_Bader_charges_e": {"In": 1.97, "Ga": 1.96, "Zn": 1.33, "O": -1.31}}, "edge_states_in_HSE06": {"highest_filled": {"atoms_that_it_is_spread_over": 7, "percent_on": {"In": 0, "Ga": 4, "Zn": 2, "O": 94}}, "lowest_empty": {"atoms_that_it_is_spread_over": 146, "percent_on": {"In": 14, "Ga": 26, "Zn": 8, "O": 52}}}, "warnings_on_these_values": ["permittivities: soft_polar_mode"], "values": {"gap, in eV": {"r²SCAN": 2.08, "TASK": 3.2, "HSE06": 3.2, "HISS": 4.18, "DD-PBE0": 4.34, "DD-RSH-CAM": 5.09, "G₀W₀ on r²SCAN": 3.79}, "valence edge against a reference at the O atoms, in eV": {"r²SCAN": -10.41, "TASK": -10.97, "HSE06": -11.2, "HISS": -12.25, "DD-PBE0": -11.94, "DD-RSH-CAM": -12.69}, "conduction edge against a reference at the O atoms, in eV": {"r²SCAN": -8.33, "TASK": -7.77, "HSE06": -8.01, "HISS": -8.07, "DD-PBE0": -7.6, "DD-RSH-CAM": -7.6}, "electron's effective mass, in m₀": {"r²SCAN": 0.267, "TASK": 0.322, "HSE06": 0.287}, "optical permittivity ε∞": {"r²SCAN": 3.74, "DD-PBE0": 3.39}, "ions' part of the static permittivity": {"r²SCAN": 8.5}, "density, in g/cm³": {"r²SCAN": 5.51}, "mean In–O bond, in Å": {"r²SCAN": 2.175}, "mean Ga–O bond, in Å": {"r²SCAN": 1.898}, "mean Zn–O bond, in Å": {"r²SCAN": 2.031}, "mean number of bonds of In": {"r²SCAN": 5.42}, "mean number of bonds of Ga": {"r²SCAN": 4.44}, "mean number of bonds of Zn": {"r²SCAN": 4.25}, "mean number of bonds of O": {"r²SCAN": 3.23}}, "ageing_in_r²SCAN": {"trials": 470, "of_which_lowered_the_cell": 4, "lower_forms_taken": 3, "each_cell's_fall_in_energy_eV": [0.29], "like_trials_afterwards_at_random_sites": 24, "falls_of_over_0.04_eV_in_those": []}, "note_on_the_runs": "A run of the ageing, or of its test, holds dozens to hundreds of relaxations, of which only the longest gives the steps and atoms below. A figure in a warning there is one run's.", "run_times": ["anneals by molecular dynamics, and relaxations with a learned potential, and not DFT, 7 runs (174 atoms): 115 to 1,141 s each on one shared H100.", "r²SCAN relaxation of the atoms and the volume, in our DFT code, 2 runs (174 atoms): 29 to 39 s each on 16 vCPUs (AMD EPYC).", "r²SCAN relaxations that age the cell, in our DFT code, 2 runs (173 atoms): 315 to 1,211 s each on one H200.", "permittivities by perturbation theory, in r²SCAN and then DD-PBE0, in our DFT code (174 atoms): 171 s on one H200.", "single points in r²SCAN, TASK, HSE06, HISS, DD-PBE0, DD-RSH-CAM, with the search for lower states, in our DFT code (174 atoms): 186 s on one H200.", "G₀W₀ on r²SCAN, in our DFT code (174 atoms): 45 s on one H200.", "effective masses by perturbation theory, in r²SCAN, TASK and HSE06, in our DFT code (174 atoms): 32 s on one H200.", "r²SCAN relaxations that test the cell's ageing, in our DFT code (173 atoms): 102 s on one H200."]}